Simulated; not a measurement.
{"material": "amorphous SiO₂/largely crystalline HfO₂ with an oxide layer of Al", "family": "dipole layers between amorphous silica and largely crystalline hafnia", "design": {"dopant": "Al", "codopant": null, "share": 50}, "added_cations_1e14_per_cm2": {"Al": 7.26}, "method": "Learned potentials made this structure. NEP89 quenched the two films, and PET-MAD relaxed them, and then, with every mass set to 25 u, melted the middle of the stack at 5000 K, held it at 3200 K for 4.5 ps, cooled it to 1400 K in 9 ps and then to 100 K, and relaxed it. r²SCAN at 500 eV (PAW, Γ point, dipole correction) then relaxed it for up to 12 steps, towards 0.12 eV/Å. Atoms tagged 0 stayed where the potentials put them, and those tagged 2 moved as one body. The undoped stacks' and crystalline oxides' values were calculated beforehand in the DFT code, with the same PAW files. A threshold shift is the vacuum step of a blank, which is the same stack with a layer of HfO₂, less this stack's.", "check_against_measurements": "This method missed its check: for six elements, differences between mean shifts were 0.32 V off, where 0.25 was allowed and predicting no change gives 0.44. That supports a large change's direction, and not its size. The other quantities are unchecked. Measured with Al alone, in other stacks: +40 mV for each 10¹⁴/cm² (Suarez-Segovia et al., IEEE Electron Device Letters), and +0.12 V for 0.56 nm of its oxide (Zheng et al., IEEE Transactions on Electron Devices, 2022).", "limits": "There is no silicon channel, gate metal or fixed charge, and the layer was put at the interface by hand. The potentials have no explicit long-range electrostatics. PET-MAD's energies favour large dipoles more than r²SCAN's do, so it probably exaggerates differences between layers. The slab's free faces can set its gap. The melt's height is fixed by an assumed volume for each oxide, which the added thickness mostly repeats.", "note": "This is one small glass. Its step scatters from glass to glass by 0.6 to 1.2 V, depending on the layer, so only the mean of many is a prediction. A state's shares are as the DFT code divides it among the atoms, and another division would give other shares.", "zero_of_the_shifts": "The blank only adds HfO₂ to HfO₂, which should shift nothing, yet its vacuum step lies 0.26 ± 0.05 V from that of the stack with no layer, for an unknown cause. So the zero of these shifts is unsure by about that much, and those from the blank were mostly more negative than the measured ones.", "threshold_shift_of_all_cells_V": {"mean": 0.183, "standard_error": 0.08, "cells": 128, "mean_from_the_stack_with_no_layer": 0.448}, "r2SCAN": {"vacuum_step_hafnia_less_silica_eV": -2.325, "slab_gap_eV": 3.818, "highest_filled_state_shares": {"O": 0.95, "Si": 0.02, "Hf": 0.0, "Al": 0.02}, "lowest_empty_state_shares": {"O": 0.42, "Si": 0.0, "Hf": 0.58, "Al": 0.0}, "threshold_shift_V": 0.897, "largest_force_left_eV_per_angstrom": 0.114, "dopants": {"Al": {"effective_coordination_number": 4.33, "oxygen_bond_angstrom": 1.809, "share_of_its_oxygens_on_Si": 0.48, "share_of_its_oxygens_on_Hf": 0.56}}, "Si_O_Si_bridges": 41, "oxygens_on_one_Si": 14, "O_O_bonds": 0}, "structure_from_the_learned_potentials": {"cell_angstrom": [10.5, 10.5, 29.0], "elements": "O Si Si Si O O O Si O O O Si Si O Si O Si Si Si O Si O O Si O O O Si Si O O O O O Si O O Si O O Si O O O O Si O O Si O O O O Si O Si O O O Si Si O O Si O O O O O O O O O O O O O O O Hf O O O Hf O O O Hf O O Hf O Hf O O O O Hf O O O Hf O O Hf O O Hf Hf Hf O O O Hf O Hf O O O O O Hf Hf Hf Hf O O O Hf Hf O O Hf O O O Hf Hf Hf O Hf O O O O Al Al Al O O Al Al O O O Al O O Al O Al O O O", "tags": "00111100000110111001000110100110001110100111110011010100111110001101111012212111111212121221211121122221122121122121221212122111122212221121222111111111111111111111", "positions_angstrom": [[3.377, 3.662, 6.115], [4.443, 4.417, 7.099], [7.327, 6.818, 9.128], [0.033, 9.76, 13.725], [9.895, 6.454, 11.959], [2.178, 6.691, 12.25], [4.053, 10.207, 8.564], [3.452, 9.07, 7.561], [10.32, 10.194, 5.928], [0.429, 7.787, 7.212], [9.6, 4.135, 7.426], [6.291, 5.418, 11.667], [5.069, 0.233, 9.719], [0.727, 4.237, 5.471], [4.565, 2.44, 16.659], [4.795, 10.297, 11.234], [0.74, 7.357, 11.708], [1.226, 7.245, 8.56], [0.24, 4.218, 8.545], [1.728, 2.985, 14.312], [5.361, 7.169, 7.043], [0.87, 9.965, 8.383], [9.397, 2.346, 5.438], [7.825, 9.583, 9.899], [0.7, 1.314, 10.225], [4.699, 8.564, 6.656], [9.024, 1.814, 11.692], [9.644, 3.925, 5.839], [10.428, 0.563, 9.058], [7.727, 8.609, 15.548], [9.053, 0.018, 9.551], [4.219, 6.012, 6.976], [7.773, 5.666, 8.071], [6.551, 6.678, 6.051], [0.162, 3.093, 13.789], [3.267, 3.372, 10.985], [10.162, 3.686, 9.975], [0.819, 9.331, 6.883], [3.64, 1.697, 17.803], [2.749, 7.837, 8.398], [1.814, 3.294, 6.318], [8.262, 8.125, 9.326], [1.047, 0.473, 13.625], [1.86, 4.989, 16.031], [7.485, 5.294, 12.802], [3.574, 6.302, 13.063], [6.019, 4.172, 6.706], [0.948, 5.666, 8.656], [8.113, 0.611, 12.412], [5.113, 1.856, 9.679], [9.992, 1.498, 7.805], [0.427, 8.707, 12.559], [1.41, 1.772, 5.907], [4.568, 3.332, 10.051], [2.364, 9.515, 6.432], [7.235, 5.285, 6.561], [4.948, 6.2, 12.18], [3.542, 1.472, 13.092], [0.829, 7.69, 10.112], [10.349, 2.44, 10.998], [9.036, 5.744, 13.166], [4.112, 3.984, 8.623], [5.928, 7.349, 8.571], [10.37, 1.303, 6.224], [7.109, 6.277, 10.593], [0.846, 2.83, 12.23], [1.483, 3.366, 7.916], [7.74, 9.804, 11.497], [6.502, 10.145, 9.202], [9.913, 4.42, 13.411], [3.38, 4.688, 13.577], [8.346, 4.826, 5.445], [1.17, 0.999, 16.224], [3.393, 5.36, 21.745], [10.392, 0.109, 21.742], [8.417, 1.342, 19.678], [6.892, 7.887, 21.555], [3.645, 6.534, 17.9], [1.216, 7.69, 17.493], [3.473, 7.878, 19.448], [5.115, 9.124, 19.71], [5.902, 1.563, 16.858], [0.05, 8.98, 15.23], [10.393, 3.886, 23.13], [1.594, 1.755, 19.925], [8.641, 2.592, 23.502], [2.138, 4.162, 19.046], [1.643, 1.223, 22.024], [3.668, 2.278, 15.355], [5.142, 7.845, 23.51], [3.393, 3.885, 23.127], [5.14, 6.629, 19.933], [5.144, 1.222, 22.024], [8.656, 0.616, 16.75], [10.482, 9.82, 18.283], [10.467, 5.276, 18.592], [3.391, 2.634, 21.541], [6.89, 10.224, 15.83], [5.236, 1.378, 19.832], [1.646, 5.032, 23.561], [3.393, 0.107, 21.739], [8.643, 6.478, 22.042], [1.642, 2.592, 23.495], [7.006, 4.133, 17.839], [1.742, 5.767, 17.743], [8.643, 10.289, 23.558], [10.394, 5.362, 21.749], [6.912, 8.164, 19.439], [10.392, 9.142, 23.137], [1.494, 9.615, 16.849], [3.025, 9.546, 18.315], [5.143, 2.591, 23.496], [10.385, 2.638, 21.543], [8.477, 5.484, 18.288], [5.143, 5.031, 23.56], [10.27, 7.936, 19.153], [10.384, 7.889, 21.556], [8.64, 7.846, 23.517], [5.134, 9.276, 16.547], [6.891, 2.635, 21.542], [4.474, 4.086, 16.677], [8.642, 1.225, 22.027], [7.008, 2.798, 19.452], [5.145, 6.474, 22.038], [6.894, 3.884, 23.13], [9.26, 7.235, 17.407], [6.954, 9.897, 18.097], [10.131, 2.705, 17.744], [4.914, 10.475, 18.235], [3.393, 9.14, 23.134], [6.895, 5.36, 21.747], [1.644, 10.288, 23.555], [0.139, 3.309, 19.457], [5.142, 10.287, 23.556], [1.64, 7.846, 23.509], [8.645, 5.033, 23.562], [5.289, 5.364, 18.207], [3.357, 2.683, 19.537], [6.893, 9.14, 23.136], [5.091, 3.895, 19.526], [1.643, 6.475, 22.038], [6.894, 0.107, 21.742], [3.39, 7.885, 21.553], [8.563, 6.693, 19.898], [9.004, 10.384, 13.592], [2.752, 2.986, 12.564], [10.031, 1.669, 16.35], [2.986, 4.013, 15.193], [5.416, 9.993, 14.181], [3.846, 7.349, 14.276], [4.281, 8.904, 14.982], [9.226, 7.786, 15.699], [8.628, 3.984, 19.782], [9.133, 6.53, 14.548], [6.768, 6.712, 17.978], [8.723, 0.01, 18.491], [2.855, 9.884, 15.303], [1.636, 7.039, 19.894], [5.096, 0.557, 12.776], [6.743, 1.272, 12.918], [2.377, 1.051, 14.637], [8.663, 9.13, 19.69], [5.785, 4.078, 10.886], [9.709, 2.336, 14.789]]}, "structure_after_r2SCAN": {"cell_angstrom": [10.5, 10.5, 29.0], "elements": "O Si Si Si O O O Si O O O Si Si O Si O Si Si Si O Si O O Si O O O Si Si O O O O O Si O O Si O O Si O O O O Si O O Si O O O O Si O Si O O O Si Si O O Si O O O O O O O O O O O O O O O Hf O O O Hf O O O Hf O O Hf O Hf O O O O Hf O O O Hf O O Hf O O Hf Hf Hf O O O Hf O Hf O O O O O Hf Hf Hf Hf O O O Hf Hf O O Hf O O O Hf Hf Hf O Hf O O O O Al Al Al O O Al Al O O O Al O O Al O Al O O O", "tags": "00111100000110111001000110100110001110100111110011010100111110001101111012212111111212121221211121122221122121122121221212122111122212221121222111111111111111111111", "positions_angstrom": [[3.377, 3.662, 6.115], [4.443, 4.417, 7.099], [7.312, 6.801, 9.136], [-0.05, 9.704, 13.678], [9.923, 6.309, 11.887], [2.171, 6.642, 12.218], [4.053, 10.207, 8.564], [3.452, 9.07, 7.561], [10.32, 10.194, 5.928], [0.429, 7.787, 7.212], [9.6, 4.135, 7.426], [6.276, 5.356, 11.667], [5.069, 0.225, 9.705], [0.727, 4.237, 5.471], [4.423, 2.405, 16.656], [4.782, 10.272, 11.212], [0.725, 7.289, 11.681], [1.226, 7.245, 8.56], [0.24, 4.218, 8.545], [1.647, 2.896, 14.31], [5.361, 7.169, 7.043], [0.87, 9.965, 8.383], [9.397, 2.346, 5.438], [7.814, 9.58, 9.881], [0.66, 1.32, 10.256], [4.699, 8.564, 6.656], [8.936, 1.82, 11.683], [9.644, 3.925, 5.839], [10.428, 0.563, 9.058], [7.542, 8.628, 15.552], [9.067, -0.013, 9.558], [4.219, 6.012, 6.976], [7.773, 5.666, 8.071], [6.551, 6.678, 6.051], [0.087, 3.1, 13.81], [3.214, 3.359, 10.97], [10.12, 3.68, 9.958], [0.819, 9.331, 6.883], [3.454, 1.668, 17.767], [2.749, 7.837, 8.398], [1.814, 3.294, 6.318], [8.246, 8.104, 9.36], [0.968, 0.41, 13.556], [1.719, 4.921, 15.979], [7.513, 5.155, 12.744], [3.532, 6.236, 13.065], [6.019, 4.172, 6.706], [0.948, 5.666, 8.656], [8.041, 0.6, 12.403], [5.087, 1.846, 9.687], [9.992, 1.498, 7.805], [0.35, 8.594, 12.575], [1.41, 1.772, 5.907], [4.526, 3.314, 10.045], [2.364, 9.515, 6.432], [7.235, 5.285, 6.561], [4.95, 6.122, 12.254], [3.451, 1.435, 13.044], [0.822, 7.689, 10.11], [10.266, 2.44, 10.988], [9.017, 5.73, 13.128], [4.112, 3.984, 8.623], [5.928, 7.349, 8.571], [10.37, 1.303, 6.224], [7.047, 6.256, 10.597], [0.721, 2.902, 12.235], [1.483, 3.366, 7.916], [7.668, 9.813, 11.471], [6.506, 10.166, 9.17], [9.953, 4.532, 13.683], [3.289, 4.624, 13.567], [8.346, 4.826, 5.445], [1.02, 0.964, 16.18], [3.193, 5.358, 21.698], [10.192, 0.107, 21.694], [8.234, 1.333, 19.635], [6.692, 7.886, 21.507], [3.444, 6.495, 17.86], [1.044, 7.659, 17.454], [3.271, 7.848, 19.398], [4.927, 9.084, 19.677], [5.777, 1.578, 16.945], [-0.087, 8.977, 15.212], [10.193, 3.884, 23.083], [1.395, 1.742, 19.884], [8.441, 2.591, 23.454], [1.937, 4.151, 19.008], [1.443, 1.221, 21.977], [3.598, 2.188, 15.32], [4.942, 7.843, 23.463], [3.193, 3.883, 23.08], [4.937, 6.598, 19.89], [4.944, 1.22, 21.977], [8.484, 0.598, 16.707], [10.299, 9.798, 18.229], [10.265, 5.23, 18.501], [3.191, 2.632, 21.494], [6.71, 10.24, 15.808], [5.026, 1.363, 19.816], [1.446, 5.031, 23.514], [3.193, 0.105, 21.691], [8.443, 6.476, 21.994], [1.442, 2.59, 23.448], [6.809, 4.131, 17.787], [1.545, 5.726, 17.671], [8.443, 10.287, 23.511], [10.194, 5.36, 21.702], [6.739, 8.16, 19.399], [10.192, 9.14, 23.09], [1.331, 9.589, 16.802], [2.842, 9.519, 18.289], [4.943, 2.589, 23.449], [10.185, 2.636, 21.496], [8.283, 5.476, 18.226], [4.943, 5.03, 23.513], [10.09, 7.922, 19.099], [10.184, 7.887, 21.508], [8.44, 7.844, 23.469], [4.957, 9.299, 16.527], [6.691, 2.634, 21.495], [4.279, 4.05, 16.642], [8.442, 1.224, 21.98], [6.806, 2.777, 19.379], [4.945, 6.472, 21.991], [6.694, 3.883, 23.082], [9.082, 7.22, 17.337], [6.777, 9.89, 18.086], [9.964, 2.657, 17.681], [4.728, 10.448, 18.233], [3.193, 9.139, 23.086], [6.695, 5.359, 21.699], [1.444, 10.286, 23.508], [-0.071, 3.282, 19.396], [4.942, 10.286, 23.509], [1.44, 7.844, 23.461], [8.445, 5.032, 23.515], [5.1, 5.361, 18.166], [3.146, 2.673, 19.488], [6.693, 9.138, 23.089], [4.893, 3.872, 19.462], [1.443, 6.473, 21.991], [6.694, 0.106, 21.694], [3.19, 7.884, 21.506], [8.384, 6.68, 19.844], [8.937, 10.336, 13.545], [2.675, 2.963, 12.536], [9.875, 1.617, 16.286], [2.883, 3.948, 15.183], [5.268, 9.968, 14.161], [3.77, 7.28, 14.293], [4.146, 8.868, 14.959], [9.053, 7.827, 15.646], [8.419, 3.968, 19.72], [8.95, 6.704, 14.379], [6.574, 6.715, 17.945], [8.545, -0.007, 18.452], [2.704, 9.825, 15.265], [1.437, 7.008, 19.853], [5.013, 0.538, 12.752], [6.674, 1.231, 12.971], [2.273, 1.0, 14.58], [8.491, 9.119, 19.652], [5.746, 4.032, 10.894], [9.592, 2.269, 14.708]]}, "run_times": ["melt and quench of 2 cells with the learned potential PET-MAD, 64 runs (164 atoms): 2,243 to 5,578 s each on 4 vCPUs (AMD EPYC, Intel Xeon).", "r²SCAN relaxation, 128 runs (164 atoms): 92 to 671 s each on 16 vCPUs (AMD EPYC, Intel Xeon).", "HSE06 single point, 4 runs (164 atoms): 344 to 856 s each on 16 vCPUs (AMD EPYC, Intel Xeon)."]}